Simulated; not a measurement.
{"material": "amorphous SiO₂/largely crystalline HfO₂ with an oxide layer of 75% Dy and 25% Sm", "family": "dipole layers between amorphous silica and largely crystalline hafnia", "design": {"dopant": "Dy", "codopant": "Sm", "share": 25}, "added_cations_1e14_per_cm2": {"Dy": 5.44, "Sm": 1.81}, "method": "Learned potentials made this structure. NEP89 quenched the two films, and PET-MAD relaxed them, and then, with every mass set to 25 u, melted the middle of the stack at 5000 K, held it at 3200 K for 4.5 ps, cooled it to 1400 K in 9 ps and then to 100 K, and relaxed it. r²SCAN in our DFT code at 500 eV (PAW, Γ point, dipole correction) then relaxed it for up to 12 steps, towards 0.12 eV/Å. Atoms tagged 0 stayed where the potentials put them, and those tagged 2 moved as one body. The undoped stacks' and crystalline oxides' values were calculated beforehand in our DFT code, with the same PAW files. A threshold shift is the vacuum step of a blank, which is the same stack with a layer of HfO₂, less this stack's. The learned potential is poor for open 4f shells, so it melted Y in place of Dy, and only the DFT relaxation tells the two apart. There Dy is trivalent, with its 4f electrons held in the core, so their levels are left out of the gap. The learned potential is poor for open 4f shells, so it melted Y in place of Sm, and only the DFT relaxation tells the two apart. There Sm is trivalent, with its 4f electrons held in the core, so their levels are left out of the gap.", "check_against_measurements": "This method missed its check: for six elements, differences between mean shifts were 0.32 V off, where 0.25 was allowed and predicting no change gives 0.44. That supports a large change's direction, and not its size. The other quantities are unchecked. Measured with Dy alone, in other stacks: about −0.25 V from a 1 nm cap, of which an unknown share reached the interface (Van Elshocht et al., Journal of Vacuum Science and Technology B 27, 209, 2009). No measured shift was compared for Sm.", "limits": "There is no silicon channel, gate metal or fixed charge, and the layer was put at the interface by hand. The potentials have no explicit long-range electrostatics. PET-MAD's energies favour large dipoles more than r²SCAN's do, so it probably exaggerates differences between layers. The slab's free faces can set its gap. The melt's height is fixed by an assumed volume for each oxide, which the added thickness mostly repeats.", "note": "This is one small glass. Its step scatters from glass to glass by 0.6 to 1.2 V, depending on the layer, so only the mean of many is a prediction. A state's shares are as our DFT code divides it among the atoms, and another division would give other shares.", "caution": "Some of these results are doubtful; see the notes after them.", "zero_of_the_shifts": "The blank only adds HfO₂ to HfO₂, which should shift nothing, yet its vacuum step lies 0.26 ± 0.05 V from that of the stack with no layer, for an unknown cause. So the zero of these shifts is unsure by about that much, and those from the blank were mostly more negative than the measured ones.", "threshold_shift_of_all_cells_V": {"mean": -0.396, "standard_error": 0.062, "cells": 128, "mean_from_the_stack_with_no_layer": -0.131}, "r2SCAN": {"vacuum_step_hafnia_less_silica_eV": -0.261, "slab_gap_eV": 4.061, "highest_filled_state_shares": {"Si": 0.0, "O": 0.94, "Hf": 0.03, "Dy": 0.03, "Sm": 0.0}, "lowest_empty_state_shares": {"Si": 0.24, "O": 0.64, "Hf": 0.01, "Dy": 0.11, "Sm": 0.01}, "threshold_shift_V": -1.714, "largest_force_left_eV_per_angstrom": 0.116, "dopants": {"Dy": {"effective_coordination_number": 5.02, "oxygen_bond_angstrom": 2.227, "share_of_its_oxygens_on_Si": 0.46, "share_of_its_oxygens_on_Hf": 0.54}, "Sm": {"effective_coordination_number": 6.31, "oxygen_bond_angstrom": 2.369, "share_of_its_oxygens_on_Si": 0.08, "share_of_its_oxygens_on_Hf": 0.83}}, "Si_O_Si_bridges": 43, "oxygens_on_one_Si": 9, "O_O_bonds": 0}, "structure_from_the_learned_potentials": {"cell_angstrom": [10.5, 10.5, 29.0], "elements": "Si Si O O O Si O Si Si O O Si O O Si O O O O O O Si O O Si Si Si Si O O O Si O O O O Si O Si O O O O O Si O O O Si O O Si O Si O O Si O O O Si O Si O O O O O Si O Si O O O O Hf O Hf O Hf O O Hf O Hf Hf O O Hf O O O Hf O Hf O Hf O O O Hf O Hf O Hf Hf O Hf O O O O O O O O O O O O Hf O O O O Hf Hf O O Hf O O O Hf Hf Hf O Hf O O Hf O O O O O Dy Dy Dy Sm O O Sm O O Dy O Dy Dy O O O O O", "tags": "01101100010001111011011010111101100111011111110010010011101000001100010021211111222212222112121221111122111221211121212122121212122221222111221111111111111111111111", "positions_angstrom": [[5.265, 9.789, 6.122], [7.409, 5.869, 9.139], [0.822, 5.933, 13.777], [4.364, 3.748, 6.526], [8.568, 5.033, 10.432], [1.464, 4.792, 12.792], [2.082, 4.79, 7.177], [4.171, 7.804, 8.135], [0.012, 1.104, 6.848], [3.432, 9.667, 11.862], [4.382, 6.175, 7.854], [0.307, 8.926, 5.857], [2.952, 1.602, 7.332], [7.952, 0.364, 11.762], [9.905, 7.997, 10.892], [6.207, 4.949, 12.021], [7.005, 2.879, 10.586], [5.263, 8.869, 7.499], [0.591, 4.531, 11.398], [9.184, 7.41, 12.202], [6.665, 4.502, 8.647], [3.968, 9.85, 10.35], [1.776, 2.919, 9.083], [0.81, 10.486, 5.96], [9.521, 0.073, 12.18], [8.231, 9.89, 6.094], [3.773, 0.033, 13.217], [7.578, 4.033, 11.558], [3.07, 4.974, 12.32], [10.499, 1.362, 12.344], [0.596, 0.721, 8.347], [9.486, 0.325, 15.106], [0.345, 1.211, 14.906], [3.448, 6.298, 5.486], [4.139, 8.991, 5.196], [8.758, 4.237, 16.083], [1.082, 1.764, 13.539], [5.523, 10.397, 10.473], [2.056, 1.378, 8.665], [3.771, 9.615, 14.5], [8.995, 8.417, 9.652], [7.345, 7.237, 18.041], [6.693, 6.83, 10.139], [4.836, 3.439, 13.49], [10.296, 5.157, 10.16], [1.308, 3.367, 13.58], [1.498, 8.148, 5.066], [10.365, 4.466, 8.653], [6.336, 10.384, 11.916], [6.758, 9.815, 5.435], [2.825, 8.132, 7.276], [5.83, 3.396, 9.564], [8.307, 6.558, 7.946], [2.994, 7.885, 5.669], [3.937, 8.366, 9.639], [2.956, 0.429, 9.632], [4.552, 4.239, 12.147], [8.932, 0.849, 6.485], [10.435, 9.472, 11.364], [9.318, 9.075, 5.168], [3.603, 5.219, 6.746], [0.397, 2.699, 6.738], [4.455, 2.186, 7.133], [5.073, 0.924, 6.296], [4.578, 3.768, 10.562], [0.229, 6.737, 10.195], [5.297, 2.321, 8.532], [10.45, 8.149, 7.275], [1.056, 3.74, 7.847], [6.371, 8.93, 12.558], [9.045, 8.014, 8.105], [8.076, 9.159, 7.527], [2.173, 5.615, 23.874], [5.692, 2.464, 16.228], [9.168, 5.615, 23.871], [7.732, 5.937, 16.392], [4.115, 4.57, 18.15], [3.985, 5.838, 19.698], [0.445, 9.528, 18.383], [7.506, 0.644, 19.845], [9.161, 2.805, 23.93], [2.167, 0.364, 23.88], [0.419, 1.656, 23.508], [0.423, 0.403, 21.925], [9.158, 8.578, 18.102], [9.175, 9.494, 22.411], [9.173, 0.366, 23.882], [0.418, 3.129, 22.122], [3.92, 6.904, 23.507], [9.625, 7.007, 16.606], [5.721, 6.99, 20.018], [5.67, 8.054, 23.934], [7.457, 5.909, 19.782], [5.666, 0.364, 23.867], [2.287, 8.575, 18.509], [7.428, 0.397, 21.924], [2.171, 4.242, 22.403], [9.149, 4.573, 20.243], [2.232, 4.475, 20.196], [2.136, 1.734, 20.056], [5.672, 3.146, 18.561], [5.7, 9.735, 20.239], [9.166, 4.24, 22.405], [7.406, 5.651, 21.924], [0.411, 5.782, 19.87], [3.886, 0.686, 19.839], [2.18, 3.642, 16.471], [5.663, 4.244, 22.407], [2.173, 2.806, 23.931], [7.89, 6.881, 14.524], [2.17, 8.057, 23.932], [3.908, 9.829, 18.303], [2.2, 9.733, 20.285], [6.152, 5.096, 15.547], [7.425, 8.375, 22.122], [9.182, 1.76, 19.988], [5.666, 5.612, 23.885], [9.12, 9.714, 20.208], [3.908, 0.395, 21.919], [7.332, 1.895, 18.127], [5.671, 9.486, 22.403], [5.663, 2.805, 23.931], [2.056, 6.979, 19.703], [3.921, 8.371, 22.114], [9.383, 7.051, 19.503], [3.915, 1.655, 23.5], [2.148, 3.167, 18.455], [3.917, 3.119, 22.106], [5.678, 4.473, 20.242], [7.42, 6.904, 23.508], [0.423, 8.375, 22.112], [0.425, 5.652, 21.92], [7.413, 3.125, 22.112], [0.392, 0.619, 19.776], [0.423, 6.908, 23.502], [2.172, 9.492, 22.405], [3.924, 5.648, 21.923], [5.68, 8.502, 18.566], [5.695, 1.766, 20.06], [5.717, 8.886, 16.536], [7.416, 1.658, 23.503], [9.175, 8.054, 23.934], [4.05, 7.302, 18.148], [0.504, 1.973, 18.173], [3.261, 5.914, 15.275], [9.38, 9.598, 16.14], [9.79, 7.734, 14.49], [4.144, 3.997, 15.599], [6.494, 0.439, 16.464], [9.19, 3.253, 18.257], [3.911, 2.072, 18.291], [5.3, 0.716, 12.929], [1.27, 5.615, 16.133], [0.531, 4.746, 18.181], [8.355, 3.662, 12.85], [7.057, 7.037, 12.412], [9.43, 9.905, 13.695], [3.901, 7.885, 15.763], [7.25, 3.3, 14.758], [7.275, 4.657, 18.222], [8.147, 1.228, 15.186], [7.466, 9.819, 18.229], [1.856, 7.819, 16.666], [2.566, 1.151, 13.329]]}, "structure_after_r2SCAN": {"cell_angstrom": [10.5, 10.5, 29.0], "elements": "Si Si O O O Si O Si Si O O Si O O Si O O O O O O Si O O Si Si Si Si O O O Si O O O O Si O Si O O O O O Si O O O Si O O Si O Si O O Si O O O Si O Si O O O O O Si O Si O O O O Hf O Hf O Hf O O Hf O Hf Hf O O Hf O O O Hf O Hf O Hf O O O Hf O Hf O Hf Hf O Hf O O O O O O O O O O O O Hf O O O O Hf Hf O O Hf O O O Hf Hf Hf O Hf O O Hf O O O O O Dy Dy Dy Sm O O Sm O O Dy O Dy Dy O O O O O", "tags": "01101100010001111011011010111101100111011111110010010011101000001100010021211111222212222112121221111122111221211121212122121212122221222111221111111111111111111111", "positions_angstrom": [[5.265, 9.789, 6.122], [7.421, 5.863, 9.144], [1.027, 5.9, 13.619], [4.364, 3.748, 6.526], [8.609, 5.035, 10.415], [1.611, 4.733, 12.658], [2.082, 4.79, 7.177], [4.171, 7.804, 8.135], [0.012, 1.104, 6.848], [3.54, 9.662, 11.858], [4.382, 6.175, 7.854], [0.307, 8.926, 5.857], [2.952, 1.602, 7.332], [8.116, 0.272, 11.728], [10.024, 7.991, 10.81], [6.309, 4.876, 11.97], [7.085, 2.82, 10.512], [5.263, 8.869, 7.499], [0.678, 4.507, 11.309], [9.369, 7.387, 12.133], [6.665, 4.502, 8.647], [4.034, 9.856, 10.337], [1.78, 2.918, 9.077], [0.81, 10.486, 5.96], [9.71, 0.009, 12.099], [8.231, 9.89, 6.094], [3.954, -0.007, 13.215], [7.653, 3.962, 11.501], [3.19, 4.93, 12.199], [10.68, 1.305, 12.288], [0.596, 0.721, 8.347], [9.785, 0.097, 15.024], [0.535, 1.132, 14.842], [3.448, 6.298, 5.486], [4.139, 8.991, 5.196], [9.18, 3.977, 15.829], [1.263, 1.715, 13.488], [5.614, 10.346, 10.441], [2.056, 1.378, 8.665], [3.994, 9.558, 14.487], [9.008, 8.401, 9.649], [7.747, 6.87, 17.881], [6.724, 6.821, 10.15], [4.922, 3.258, 13.333], [10.332, 5.164, 10.134], [1.429, 3.333, 13.496], [1.498, 8.148, 5.066], [10.365, 4.466, 8.653], [6.489, 10.281, 11.857], [6.758, 9.815, 5.435], [2.825, 8.132, 7.276], [5.889, 3.368, 9.541], [8.307, 6.558, 7.946], [2.994, 7.885, 5.669], [3.94, 8.371, 9.629], [2.997, 0.436, 9.623], [4.656, 4.173, 12.084], [8.932, 0.849, 6.485], [10.606, 9.462, 11.2], [9.318, 9.075, 5.168], [3.603, 5.219, 6.746], [0.397, 2.699, 6.738], [4.455, 2.186, 7.133], [5.073, 0.924, 6.296], [4.642, 3.738, 10.506], [0.302, 6.727, 10.079], [5.297, 2.321, 8.532], [10.45, 8.149, 7.275], [1.056, 3.74, 7.847], [6.53, 8.82, 12.483], [9.045, 8.014, 8.105], [8.076, 9.159, 7.527], [2.585, 5.156, 23.646], [6.038, 2.195, 16.066], [9.58, 5.156, 23.643], [8.121, 5.658, 16.2], [4.51, 4.18, 17.924], [4.364, 5.426, 19.488], [0.85, 9.114, 18.224], [7.875, 0.223, 19.624], [9.574, 2.346, 23.702], [2.579, -0.095, 23.652], [0.832, 1.197, 23.28], [0.836, -0.056, 21.697], [9.529, 8.233, 17.977], [9.587, 9.035, 22.183], [9.585, -0.093, 23.654], [0.831, 2.67, 21.894], [4.333, 6.445, 23.278], [9.998, 6.71, 16.438], [6.101, 6.562, 19.79], [6.082, 7.595, 23.706], [7.85, 5.486, 19.576], [6.078, -0.095, 23.639], [2.686, 8.169, 18.318], [7.84, -0.062, 21.696], [2.583, 3.783, 22.175], [9.546, 4.137, 20.015], [2.65, 4.046, 19.971], [2.552, 1.318, 19.853], [6.057, 2.753, 18.358], [6.091, 9.3, 20.006], [9.578, 3.781, 22.177], [7.818, 5.192, 21.696], [0.802, 5.358, 19.665], [4.297, 0.263, 19.624], [2.573, 3.253, 16.256], [6.076, 3.785, 22.179], [2.585, 2.348, 23.703], [8.212, 6.751, 14.438], [2.583, 7.598, 23.704], [4.314, 9.434, 18.04], [2.637, 9.31, 20.066], [6.571, 4.808, 15.313], [7.837, 7.916, 21.894], [9.584, 1.292, 19.748], [6.078, 5.153, 23.657], [9.47, 9.247, 19.956], [4.32, -0.064, 21.691], [7.661, 1.483, 17.917], [6.083, 9.027, 22.175], [6.075, 2.346, 23.703], [2.442, 6.556, 19.487], [4.334, 7.912, 21.886], [9.785, 6.619, 19.294], [4.328, 1.196, 23.272], [2.562, 2.749, 18.231], [4.33, 2.66, 21.878], [6.082, 4.053, 20.021], [7.832, 6.445, 23.28], [0.836, 7.916, 21.884], [0.837, 5.193, 21.691], [7.825, 2.666, 21.884], [0.823, 0.209, 19.563], [0.835, 6.449, 23.274], [2.584, 9.034, 22.177], [4.337, 5.189, 21.695], [6.061, 8.07, 18.335], [6.086, 1.351, 19.868], [6.094, 8.438, 16.287], [7.828, 1.199, 23.274], [9.588, 7.596, 23.706], [4.412, 6.899, 17.928], [0.958, 1.522, 17.947], [3.615, 5.662, 15.02], [9.838, 9.338, 16.007], [10.134, 7.591, 14.388], [4.526, 3.768, 15.475], [6.683, 0.092, 16.308], [9.591, 2.828, 18.001], [4.323, 1.65, 18.079], [5.498, 0.616, 12.903], [1.549, 5.269, 15.908], [0.943, 4.323, 17.984], [8.516, 3.554, 12.716], [7.268, 6.926, 12.432], [9.732, 9.764, 13.575], [4.181, 7.655, 15.554], [7.626, 2.996, 14.662], [7.644, 4.289, 17.981], [8.39, 0.896, 15.136], [7.804, 9.445, 17.976], [2.195, 7.508, 16.466], [2.756, 1.122, 13.321]]}, "notes_on_the_results": {"known_limit": "Where our DFT code holds a lanthanide's 4f shell in the core, it uses pslibrary's PAW files with an added f projector. That projector was set by agreement with VASP, so a repeat in VASP isn't wholly independent. "}, "run_times": ["melt and quench of 2 cells with the learned potential PET-MAD, 64 runs (164 atoms): 2,102 to 5,793 s each on 4 vCPUs (AMD EPYC, Intel Xeon).", "r²SCAN relaxation in our DFT code, 128 runs (164 atoms): 162 to 1,256 s each on 16 vCPUs (AMD EPYC, Intel Xeon).", "HSE06 single point in our DFT code, 4 runs (164 atoms): 432 to 1,277 s each on 16 vCPUs (AMD EPYC, Intel Xeon)."]}